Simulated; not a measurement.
{"formula": "Ca2Ti6O11N2", "space_group": "Cm", "property": "electric field gradients and quadrupole couplings", "method": {"name": "r²SCAN", "program": "dft", "known_error": "In our tests on 74 crystals, 83 quadrupole couplings of various elements lay typically 10% from the measured ones, and within 25% four times in five, though small ones can be far off."}, "notes": ["The gradients are for atoms at rest. Vzz is the tensor's principal value of largest size. A coupling is the size of eQVzz/h, for the isotope's tabulated quadrupole moment Q (Stone, IAEA, INDC(NDS)-0833, 2021). A site's number counts its element's sites in the structure's order.", "The remaining notes are on the crystal's structure and ground state.", "The gap in r²SCAN is typically 20 to 30% too narrow, by our tests."], "caution": "Some of these results are doubtful; see the notes after them.", "values": {"sites": {"Ca1": {"Vzz_1e21_V_per_m2": 4.33, "asymmetry": 0.86, "isotope": "43Ca", "quadrupole_coupling_size_MHz": 4.27, "highest_NQR_line_MHz": 0.842}, "Ca2": {"Vzz_1e21_V_per_m2": 4.6, "asymmetry": 0.9, "isotope": "43Ca", "quadrupole_coupling_size_MHz": 4.54, "highest_NQR_line_MHz": 0.887}, "Ti1": {"Vzz_1e21_V_per_m2": -1.76, "asymmetry": 0.9, "isotope": "49Ti", "quadrupole_coupling_size_MHz": 10.5, "highest_NQR_line_MHz": 2.05}, "Ti2": {"Vzz_1e21_V_per_m2": 5.41, "asymmetry": 0.03, "isotope": "49Ti", "quadrupole_coupling_size_MHz": 32.3, "highest_NQR_line_MHz": 6.92}, "Ti3": {"Vzz_1e21_V_per_m2": 2.29, "asymmetry": 0.64, "isotope": "49Ti", "quadrupole_coupling_size_MHz": 13.7, "highest_NQR_line_MHz": 2.81}, "Ti4": {"Vzz_1e21_V_per_m2": 4.75, "asymmetry": 0.61, "isotope": "49Ti", "quadrupole_coupling_size_MHz": 28.4, "highest_NQR_line_MHz": 5.85}, "Ti5": {"Vzz_1e21_V_per_m2": -5.92, "asymmetry": 0.85, "isotope": "49Ti", "quadrupole_coupling_size_MHz": 35.3, "highest_NQR_line_MHz": 6.99}, "Ti6": {"Vzz_1e21_V_per_m2": 3.48, "asymmetry": 0.37, "isotope": "49Ti", "quadrupole_coupling_size_MHz": 20.8, "highest_NQR_line_MHz": 4.39}, "O1": {"Vzz_1e21_V_per_m2": -2.82, "asymmetry": 0.03, "isotope": "17O", "quadrupole_coupling_size_MHz": 1.74, "highest_NQR_line_MHz": 0.523}, "O2": {"Vzz_1e21_V_per_m2": 2.16, "asymmetry": 0.62, "isotope": "17O", "quadrupole_coupling_size_MHz": 1.34, "highest_NQR_line_MHz": 0.378}, "O3": {"Vzz_1e21_V_per_m2": 1.03, "asymmetry": 0.03, "isotope": "17O", "quadrupole_coupling_size_MHz": 0.637, "highest_NQR_line_MHz": 0.191}, "O4": {"Vzz_1e21_V_per_m2": -1.36, "asymmetry": 0.81, "isotope": "17O", "quadrupole_coupling_size_MHz": 0.844, "highest_NQR_line_MHz": 0.23}, "O5": {"Vzz_1e21_V_per_m2": -1.8, "asymmetry": 0.49, "isotope": "17O", "quadrupole_coupling_size_MHz": 1.11, "highest_NQR_line_MHz": 0.32}, "O6": {"Vzz_1e21_V_per_m2": -3.72, "asymmetry": 0.12, "isotope": "17O", "quadrupole_coupling_size_MHz": 2.3, "highest_NQR_line_MHz": 0.689}, "O7": {"Vzz_1e21_V_per_m2": -2.27, "asymmetry": 0.13, "isotope": "17O", "quadrupole_coupling_size_MHz": 1.41, "highest_NQR_line_MHz": 0.421}, "O8": {"Vzz_1e21_V_per_m2": -1.54, "asymmetry": 0.68, "isotope": "17O", "quadrupole_coupling_size_MHz": 0.955, "highest_NQR_line_MHz": 0.266}, "O9": {"Vzz_1e21_V_per_m2": 1.12, "asymmetry": 0.57, "isotope": "17O", "quadrupole_coupling_size_MHz": 0.693, "highest_NQR_line_MHz": 0.197}, "O10": {"Vzz_1e21_V_per_m2": -1.57, "asymmetry": 0.08, "isotope": "17O", "quadrupole_coupling_size_MHz": 0.971, "highest_NQR_line_MHz": 0.291}, "O11": {"Vzz_1e21_V_per_m2": -2.96, "asymmetry": 0.05, "isotope": "17O", "quadrupole_coupling_size_MHz": 1.83, "highest_NQR_line_MHz": 0.548}, "N1": {"Vzz_1e21_V_per_m2": 1.55, "asymmetry": 0.99, "isotope": "14N", "quadrupole_coupling_size_MHz": 0.767, "highest_NQR_line_MHz": 0.764}, "N2": {"Vzz_1e21_V_per_m2": -1.11, "asymmetry": 0.03, "Vzz_axis": "at 14° to its shortest bond (to Ti)", "isotope": "14N", "quadrupole_coupling_size_MHz": 0.55, "highest_NQR_line_MHz": 0.416}}}, "structure": {"cell": {"a": 14.825, "b": 3.735, "c": 9.498, "beta": 101.16}, "sites": [["Ca", "2a", 0, 0, 0], ["Ca", "2a", 0.0825, 0, 0.5376], ["Ti", "2a", 0.3088, 0, 0.0493], ["Ti", "2a", 0.3665, 0, 0.3762], ["Ti", "2a", 0.4213, 0, 0.6986], ["Ti", "2a", 0.6588, 0, 0.8742], ["Ti", "2a", 0.6915, 0, 0.2405], ["Ti", "2a", 0.7686, 0, 0.555], ["O", "2a", 0.1735, 0, 0.9176], ["O", "2a", 0.2285, 0, 0.2306], ["O", "2a", 0.2845, 0, 0.5771], ["O", "2a", 0.3793, 0, 0.9221], ["O", "2a", 0.4074, 0, 0.2063], ["O", "2a", 0.5326, 0, 0.8315], ["O", "2a", 0.5893, 0, 0.1073], ["O", "2a", 0.6499, 0, 0.4153], ["O", "2a", 0.6758, 0, 0.6935], ["O", "2a", 0.7703, 0, 0.0481], ["O", "2a", 0.8881, 0, 0.706], ["N", "2a", 0.4688, 0, 0.5328], ["N", "2a", 0.8249, 0, 0.3929]], "relaxed_in": "r²SCAN", "starting_structure": "a calculated one from the Materials Project"}, "ground_state": {"method": "r²SCAN", "program": "dft", "energy_above_hull_meV_per_atom": 88, "magnetic_order": "none"}, "notes_on_the_results": {"notes": ["By Löwdin's projections, N1's p orbital along the axis of Vzz holds 1.40 electrons, and the two across it 1.40 each on average; N2's p orbital along the axis of Vzz holds 1.44 electrons, and the two across it 1.40 each on average. These counts move charge from anions to cations, so they compare only between sites with like neighbours, and to about 0.03 electron. In our tests an imbalance of under 0.2 electron followed the gradient poorly.", "Where the asymmetry is near 1, Vzz's sign and axis say little.", "The remaining notes are on the crystal's structure and ground state.", "The crystal's relaxation moved far from the starting structure.", "Another structure of this formula, one from the Materials Project in space group Cm too but with its atoms arranged differently, lies 19 meV per atom below the crystal."]}, "run_times": {"this_property": ["r²SCAN single point with electric field gradients (21 atoms, 144 k-points): 21 s on 16 vCPUs (Intel Xeon).", "r²SCAN single point (21 atoms, 144 k-points): 29 s on 16 vCPUs (Intel Xeon).", "Together these used 13 vCPU-minutes."]}}